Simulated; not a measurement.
{"formula": "CsTmS2", "space_group": "R-3m", "property": "point defect", "of": {"defect": "P on S's site"}, "method": {"name": "r²SCAN+rVV10 supercell at one k-point, searched from several starting structures in PBEsol, corrected for its size, and set against HSE06's band edges", "program": "VASP 6.6.1, with our DFT code for the band edges and the permittivity, and pydefect 0.10.1 for the correction", "known_error": "Twenty-four acceptors' levels were 0.26 eV from measured ones on average, and mostly too deep; formation energies were 0.5 eV off for Schottky and Frenkel pairs, nearly all in halides, and a like calculation of neutral oxygen vacancies was 0.8 eV off."}, "notes": ["Charges from +3 to −1 were calculated, in a supercell of 48 atoms whose images lie 11.5 Å apart. There, at one mean-value k-point, away from Γ, VASP relaxed 18 defect structures with PBEsol, and then, with r²SCAN+rVV10, the best at each charge that the defect held. A relaxation stops, often at its first step in the second functional, once it is predicted to gain under 4 meV more in the first or 8 meV in the second, and that gain is counted. One that runs out of steps may have up to 50 meV left. The size correction (after Kumagai and Oba) uses a static permittivity of 8.8 to 12.7 by axis.", "The remaining notes are on the crystal's structure and ground state.", "Tm is calculated as trivalent, with its 4f electrons held in the core, so their moment and levels are left out. Its PAW file is pslibrary's, regenerated with an added f projector that was set by agreement with VASP.", "Tm's empty 4f level may really lie below the conduction band, and narrow the gap.", "The gap in r²SCAN+rVV10 is usually too narrow, unless a real 4f level lies inside it."], "caution": "Some of these results are doubtful; see the notes after them.", "values": {"host_band_gap_eV": 3.0, "stable_charges": [3, 2, 1, 0, -1], "transition_levels": [{"charges": "+3/+2", "above_valence_band_eV": 0.44, "below_conduction_band_eV": 2.57}, {"charges": "+2/+1", "above_valence_band_eV": 0.61, "below_conduction_band_eV": 2.39}, {"charges": "+1/0", "above_valence_band_eV": 0.84, "below_conduction_band_eV": 2.17}, {"charges": "0/-1", "above_valence_band_eV": 1.33, "below_conduction_band_eV": 1.67}], "formation_energy_with_fermi_level_at_valence_band_top_eV": {"+3": -0.23, "+2": 0.21, "+1": 0.82, "0": 1.66, "-1": 2.99}, "formation_energy_with_fermi_level_in_mid_gap_eV": 1.49, "growth_for_these_energies": {"favours_the_defect": "most", "chemical_potentials_from_elements_at_0_K_eV": {"P": -0.55, "S": -2.38}, "in_equilibrium_with": ["solid Cs₂P₃ from the Materials Project", "solid Cs₂S from the Materials Project", "solid TmP from the Materials Project"]}, "unpaired_electrons": {"+3": 0, "+2": 1, "+1": 0, "0": 1, "-1": 0}, "capture_of_a_carrier": {"charge_before": 0, "captures": "electron", "zero_phonon_line_eV": 1.67, "relaxation_energy_eV": 0.52, "mean_phonon_energy_meV": 23, "huang_rhys_factor": 22.7, "classical_barrier_to_nonradiative_capture_eV": 0.63, "emission_peak_if_radiative_eV": 1.15, "emission_width_at_300_K_eV": 0.4}}, "structure": {"cell": {"a": 3.995, "c": 23.999}, "sites": [["Cs", "3a", 0, 0, 0], ["Tm", "3b", 0, 0, 0.5], ["S", "6c", 0, 0, 0.2269]], "relaxed_in": "r²SCAN+rVV10", "starting_structure": "a calculated one from the Materials Project"}, "ground_state": {"method": "r²SCAN+rVV10", "program": "our DFT code", "energy_above_hull_meV_per_atom": 0, "magnetic_order_without_4f_moments": "none"}, "notes_on_the_results": {"notes": ["Aligned by the mean electrostatic potential, HSE06's valence-band top lies 0.37 eV below r²SCAN+rVV10's, and its conduction-band bottom 0.23 eV above r²SCAN+rVV10's, whose gap is 2.40 eV with the supercell's settings. The 4f electrons of Tm are held in the core, so any band edge, level or trapping that they would bring is left out. Unless it is said below, a deep level stays put while those edges move, so its depth changes by that edge's shift.", "At a charge of −1, it has 3 Tm at 2.69 Å and 3 Cs at 3.40 Å, where S had 3 Tm at 2.72 Å and 3 Cs at 3.44 Å. At a charge of 0, with one unpaired electron and 59% of the atoms' spin on one P, it has 3 Tm at 2.76 Å and 3 Cs at 3.46 Å, where S had 3 Tm at 2.72 Å and 3 Cs at 3.44 Å. At a charge of +1, it has 1 S at 2.27 Å, 3 Tm at 2.69 to 2.91 Å and 1 Cs at 3.55 Å, where S had 3 Tm at 2.72 Å and 3 Cs at 3.44 Å (of which 2 Cs are now 3.87 Å away), and lies 0.6 Å off the site, and one S atom has moved 0.8 Å towards the defect's site. At a charge of +2, with one unpaired electron and 53% of the atoms' spin on one P, it has 1 S at 2.16 Å, 2 Tm at 2.69 Å and 1 Cs at 3.63 Å, where S had 3 Tm at 2.72 Å and 3 Cs at 3.44 Å (of which 2 Cs are now 4.13 Å away and 1 Tm is now 3.16 Å away), and lies 0.9 Å off the site. At a charge of +3, it has 2 S at 2.17 to 2.19 Å and 3 Tm at 2.55 to 2.91 Å, where S had 3 Tm at 2.72 Å and 3 Cs at 3.44 Å (of which 3 Cs are now 4.36 to 4.78 Å away), and lies 1.4 Å off the site, and one Tm atom has moved 0.8 Å away from the defect's site.", "At a charge of 0 the defect can capture an electron from the conduction-band bottom, which frees 1.67 eV. The atoms then move, by 3.1 amu^½ Å in mass-weighted distance, and give 0.52 eV to phonons, so the emission peaks at 1.15 eV. Of that relaxation, 0.20 eV is the correction for the cell's size, mostly for the ions' polarisation beyond it. The motion and its forces are only those within the cell. By the forces that set off that motion, the phonons' mean energy is 23 meV, and so the Huang–Rhys factor is 23. That makes the band 0.26 eV wide at half its height in the cold, and 0.40 eV at 300 K. The two states' parabolas cross 0.63 eV up, which is the classical barrier to capture without light. Any error in HSE06's gap passes into these energies. Stiff modes rule the phonons' mean energy, so the Huang–Rhys factor is a lower bound. In our tests in GaN, this method's emission peaks were 0.15 to 0.9 eV too low.", "With the Fermi level less than 0.08 eV above the valence-band top, or less than 0.01 eV below the conduction-band bottom, its energy is below zero, so it would form until it had pushed the Fermi level back.", "The charges +2 and +1 are stable by 0.11 eV at most, which is within this method's error, so they may not all be stable. Only the nearest neighbours are listed, so longer bonds may be left out. HSE06 often makes so wide a gap too narrow, by a few tenths of an eV or, in the widest, by over 2 eV, so levels may lie further from one edge or both than is given, and one just inside the true gap may be missed. The edges' error also passes into the formation energies of charged states, and of those with a shallow or localised carrier.", "Another form of this crystal is 2 meV per atom lower, so this one may be unstable to a distortion that this supercell can't hold."]}, "run_times": {"this_property": ["Our DFT code, r²SCAN single point, 2 runs (4 atoms): 5 s (100 k-points) and 6 s (392 k-points) on 4 vCPUs (AMD EPYC).", "Our DFT code, r²SCAN single point with band energies, 3 runs (4 atoms): from 6 s (100 k-points, bands at 13 k-points) to 7 s (100 k-points, bands at 60 k-points) on 4 vCPUs (AMD EPYC), summing to 19 s.", "Our DFT code, HSE06 single point with band energies (4 atoms, 100 k-points, bands at 1 k-point): 16 s on 16 vCPUs (AMD EPYC).", "Our DFT code, r²SCAN DFPT Γ-point phonons, permittivity and Born charges with their ground state (4 atoms, 100 k-points, 240-point k-mesh for the field's response in a reduced basis, 1,600-point k-mesh for the sum of the electric susceptibility): 3.3 min on 4 vCPUs (AMD EPYC).", "pydefect, finite-size charge corrections, 22 runs: 2 to 3 s each on 4 vCPUs, summing to 45 s.", "Its runs, timed or not, include those on the perfect crystal, and any on an element, but not those behind its hull of competing phases."]}}